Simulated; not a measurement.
{"formula": "Cs2KGaSb2", "space_group": "Ibam", "property": "Bader charges", "method": {"name": "r²SCAN+rVV10, with Bader's analysis of the density", "program": "our DFT code", "known_error": "In our tests on over 100 crystals, our DFT code's and VASP's mean charges of an element differed by 0.01 e in the median, and by about 0.3 e at most, in perchlorates, where our DFT code's match a calculation with all the electrons."}, "notes": ["A Bader charge is not an oxidation state: in a salt it's usually smaller, and in an alloy it also counts how the atoms share the space.", "Our own script averages the atoms' charges, and gives any maximum of the density on a bond between two like atoms of a non-metal or metalloid to those atoms.", "The values leave out spin–orbit coupling.", "The remaining notes are on the crystal's structure and ground state.", "Without spin–orbit coupling, a narrow gap in r²SCAN+rVV10 of a compound of Sb, Te, Hg or Tl can be too wide as well as too narrow."], "structure": {"cell": {"a": 8.013, "b": 16.311, "c": 7.358}, "sites": [["Cs", "8j", 0.2473, 0.3305, 0], ["K", "4a", 0, 0, 0.25], ["Ga", "4b", 0.5, 0, 0.25], ["Sb", "8j", 0.1836, 0.5883, 0]], "relaxed_in": "r²SCAN+rVV10", "starting_structure": "a calculated one from the Open Quantum Materials Database"}, "values": {"mean_charges_e": {"Cs": 0.69, "K": 0.71, "Ga": 0.28, "Sb": -1.19}, "mean_basin_volumes_Å3": {"Cs": 44.0, "K": 22.5, "Ga": 20.5, "Sb": 53.4}}, "ground_state": {"method": "r²SCAN+rVV10", "program": "our DFT code", "energy_above_hull_meV_per_atom": 1, "magnetic_order": "none"}, "run_times": {"this_property": ["Our DFT code, r²SCAN+rVV10 single point with Bader charges (12 atoms, 75 k-points): 55 s on 4 vCPUs (Intel Xeon)."]}}